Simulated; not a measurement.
{"formula": "Cs3Hg2NiF9", "space_group": "P-3m1", "property": "effective masses", "method": {"name": "r²SCAN+U without spin–orbit coupling or phonons, as the bare bands' conductivity masses, averaged over each edge's carriers at 300 K", "program": "The DFT code and BoltzTraP2 26.3.1", "known_error": "We have no test on magnets, whose masses depend strongly on the functional and the U."}, "notes": ["A carrier's mass is the harmonic mean over directions.", "The distance to the next band is the least at one k-point, among the states within 0.1 eV of the edge.", "The masses are averaged over magnetic domains.", "Spin–orbit coupling on its heavy atoms can change the masses markedly.", "The moments are held in their order, which a real crystal may have lost at 300 K. Another order, even of nearly the same energy, can halve or double a heavy mass.", "These masses can depend strongly on the U, and with the same U two codes differed by a quarter in one of our tests. Real carriers in such a crystal may hop as small polarons, which are left out.", "The remaining notes are on the crystal's structure and ground state.", "In our tests on five chlorides and bromides, the gap in r²SCAN with a U was up to 1.5 eV too narrow. We have tested no fluoride, whose gap may be several eV too narrow.", "r²SCAN+U can choose the wrong magnetic order, or give one to a crystal that really has none."], "structure": {"cell": {"a": 6.265, "c": 7.7}, "sites": [["Cs", "1a", 0, 0, 0], ["Cs", "2d", "1/3", "2/3", 0.3317], ["Hg", "2d", "1/3", "2/3", 0.8154], ["Ni", "1b", 0, 0, 0.5], ["F", "3e", 0.5, 0, 0], ["F", "6i", 0.1539, 0.8461, 0.6512]], "relaxed_in": "r²SCAN+U (U = 2.4 eV on Ni)", "starting_structure": "a calculated one from the Alexandria database"}, "values": {"electron_mass_mₑ": 0.45, "electron_masses_by_direction_mₑ": {"in the ab plane": 0.43, "along c": 0.5}, "electron_density_of_states_mass_mₑ": 0.44, "effective_density_of_conduction_states_at_300_K_per_cm3": 7.4e+18, "distance_to_the_next_conduction_band_of_its_spin_eV": 1.33, "hole_mass_mₑ": 0.99, "hole_density_of_states_mass_mₑ": 2.1, "effective_density_of_valence_states_at_300_K_per_cm3": 7.9e+19, "distance_to_the_next_valence_band_of_its_spin_eV": 0.19}, "ground_state": {"method": "r²SCAN+U", "program": "dft", "energy_above_hull_meV_per_atom": 5, "magnetic_order": "antiferromagnetic"}, "notes_on_the_results": {"notes": ["The magnetic cell is twice as large as the crystal's primitive cell. That folds the bands, so the next band can be the same one, brought from another wavevector."]}, "run_times": {"this_property": ["r²SCAN+U single point with band energies, 6 runs (30 atoms, 72 k-points, spin-polarised): from 48 s (bands at 1 k-point) to 3.6 min (bands at 320 k-points) on 16 vCPUs, summing to 14 min.", "BoltzTraP2, band interpolation and Boltzmann transport (30 atoms, 6 bands, 511 irreducible k-points): 3 s on 4 vCPUs (AMD EPYC).", "Together these used 3.7 vCPU-hours."]}}